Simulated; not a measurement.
{"formula": "NaBa4CuO4(CO3)2", "space_group": "I-42m", "property": "lattice thermal conductivity", "of": {"temperature_K": 600}, "method": {"name": "the phonons' Boltzmann equation with three-phonon, four-phonon and isotope scattering, and wave-like tunnelling between branches, on forces from r²SCAN", "program": "The DFT code, phono3py 4.13 and FourPhonon 1.3, with our own scripts for the force constants", "known_error": "In our tests near 300 K, some in PBEsol, crystals that were too anharmonic for this method or had imaginary modes came out at 0.3 to 4 times the measured value."}, "notes": ["The crystal is taken as perfectly ordered, and any mixing of its elements on one kind of site, as in a solid solution, would usually lower the conductivity, and greatly if their masses differ widely.", "An element's sites are numbered in the order in which the structure lists them.", "Wavevectors q are in the reciprocal axes of the conventional cell.", "The remaining notes are on the crystal's structure and ground state.", "In our tests on oxides and fluorides of Cu or Ag that is beyond divalent, the gap in r²SCAN was typically 45 to 65% narrower than HSE06's, which may itself be too wide."], "caution": "Some of these results are doubtful; see the notes after them.", "values": {"conductivity_W_per_m_K": null}, "structure": {"cell": {"a": 5.826, "c": 15.427}, "sites": [["Na", "2a", 0, 0, 0], ["Ba", "8h", 0, 0.5, 0.1173], ["Cu", "2b", 0, 0, 0.5], ["C", "4e", 0, 0, 0.2322], ["O", "4e", 0, 0, 0.148], ["O", "8i", 0.1367, 0.1367, 0.2722], ["O", "8i", 0.2229, 0.2229, 0.5024]], "relaxed_in": "r²SCAN", "starting_structure": "a calculated one from the Materials Project"}, "ground_state": {"method": "r²SCAN", "program": "dft", "energy_above_hull_meV_per_atom": 0, "magnetic_order": "none"}, "notes_on_the_results": {"notes": ["The conductivity isn't settled, since the calculation gives its phonons a mean width of 38.2% of their frequencies, counting none as over 100%, which is too wide for the method, whose limit is 8%. That width may be the method's error, since the crystal has stiff bonds, with phonons up to 1479 cm⁻¹, and where such bonds swing, as in a molecular ion, this method can overstate four-phonon scattering. Without four-phonon scattering, whose calculated rates are unsure once they are so high, the mean width would be 6.7%. The fitted force constants give no imaginary phonon.", "The solution itself came to 0.93 W/(m K), as a mean over directions. That and the figures below may be far off, and count as no values. In our tests, crystals that were too anharmonic mostly came out at 0.4 to 0.9 times their measured conductivities, but CuI at 4 times. The force constants were fitted to the forces in 78 randomly displaced supercells, with Born charges found by perturbation theory with r²SCAN.", "By direction, the solution came to 0.96 W/(m K) in the plane of a and b, and 0.89 along c.", "The heat capacity is 2.53 MJ/(m³ K). In displacements as large as classical thermal motion's, the cubic forces are 20% of the harmonic ones. The strongest bonds set that figure, which says little of a loosely held atom. Over all the modes, most of which carry little heat, the phonons' widths are on average 38.2% of their frequencies, and would be 6.7% without four-phonon scattering. Four-phonon collisions make 42% of the scattering of those that carry the heat.", "Half of the heat is carried by phonons below 242 cm⁻¹, and nine tenths below 531, in a spectrum that reaches 1479 and whose widest gap runs from 1082 to 1397. Half is carried by free paths of over 0.41 nm, in modes that hold 5.7% of the heat capacity. Half is carried by phonons that are faster than 1.5 km/s, and half by those that live longer than 0.28 ps. These medians follow whichever modes still carry the heat, so more scattering can raise them.", "By frequency, in steps of 100 cm⁻¹ from zero, the shares of the heat are 23, 19, 16, 18, 12, 4 and 6%, with 1% above 700. By branch, counted from the lowest at each wavevector, the first 6 carry 7, 6, 4, 0, 0 and 1%, and the other 48 together 83%.", "These are the 8 modes with the largest shares of the heat on this mesh of 486 wavevectors, each with its number of equivalent wavevectors, its frequency, speed and lifetime, and their joint share: branch 1 at q = (1/9, 0, 0), ×4, 13 cm⁻¹, 2.1 km/s, 3.5 ps, 2.9%; branch 2 at q = (1/9, 0, 0), ×4, 20 cm⁻¹, 3.1 km/s, 1.2 ps, 2.3%; branch 3 at q = (0, 0, 1/3), ×2, 37 cm⁻¹, 4.9 km/s, 0.79 ps, 2.2%; branch 1 at q = (1/9, 1/9, 0), ×4, 20 cm⁻¹, 2.3 km/s, 2.3 ps, 2.0%; branch 35 at q = (2/9, 1/9, 2/3), ×16, 385 cm⁻¹, 3.5 km/s, 0.24 ps, 1.3%; branch 2 at q = (1/9, 1/9, 1/3), ×8, 34 cm⁻¹, 2.9 km/s, 0.50 ps, 1.3%; branch 35 at q = (2/9, 1/9, 1/3), ×16, 371 cm⁻¹, 3.0 km/s, 0.24 ps, 1.0%; branch 3 at q = (1/9, 0, 0), ×4, 33 cm⁻¹, 4.9 km/s, 0.21 ps, 1.0%. The modes nearest Γ also stand for the longer waves that the mesh misses, so their shares, and those of the lowest frequencies, depend on the mesh. The four-phonon rates are sampled at random, so the lifetime and share of a mode that is scattered mostly that way can be far off.", "It would be 61% higher without four-phonon scattering, the same with one isotope of each element, and the same by relaxation times, which treat every collision as resisting the flow. Tunnelling between modes gives 87% of it, or 0.82 W/(m K), which is left out of the shares of the heat above. In grains of 100 nm, whose walls scatter every phonon, it is 0.93 W/(m K), or 100% as much. That includes 0.82 W/(m K) of tunnelling, which was calculated again with the walls' scattering added to the modes' widths. Of the heat in those grains, tunnelling aside, half is carried below 242 cm⁻¹ and nine tenths below 531, and the lowest three branches carry 16%. With tunnelling, the conductivity within such a grain is 0.96 W/(m K) along a, 0.96 along b and 0.89 along c. Tunnelling isn't calculated again for the mean values without four-phonon scattering and with one isotope of each element, but is held at 0.82 W/(m K).", "By the fitted force constants, the lowest optical mode at Γ is 46 cm⁻¹, with 80% of its kinetic energy on O (73% on O2) and 16% on Ba; and the lowest mode of the waves that double the cell, at the zone-boundary point q = (0, 0, 1), is 27 cm⁻¹, moving the atoms mostly perpendicular to c, with 57% of its kinetic energy on Ba and 32% on O (25% on O2). Under 40 cm⁻¹ the fit can be off by tens of cm⁻¹, and can hide a weak instability. A mode can be low because its atoms are heavy, so these shares needn't show which atom is held most loosely.", "At 600 K its phonons are strongly damped. Heat then also shifts their frequencies, which is left out, and can change the value by a third or more. The widths and the four-phonon share may be too high, and the conductivity too low, since the crystal has stiff bonds, with phonons up to 1479 cm⁻¹, and where such bonds swing, as in a molecular ion, this method can overstate four-phonon scattering.", "A separate calculation of its harmonic spectrum, by frozen waves, found no imaginary mode at its own wavevectors."]}, "run_times": {"this_property": ["Drawing of randomly displaced supercells: 2 s on 4 vCPUs (AMD EPYC).", "r²SCAN single point, 76 runs: from 7 s (54 atoms, 2×2×2 k-mesh) to 28 s (90 atoms, 12 k-points) on 16 vCPUs (AMD EPYC), summing to 19 min.", "r²SCAN single point, 6 runs (54 atoms, 6 k-points): 18 to 21 s each on 4 vCPUs (AMD EPYC), summing to 2.0 min.", "r²SCAN DFPT permittivity and Born charges with their ground state (18 atoms, 75 k-points, further k-points of its own for the field's response): 16 s on 16 vCPUs (AMD EPYC).", "phono3py and FourPhonon, phonon Boltzmann transport with three-phonon scattering and randomly sampled four-phonon processes, after a fit of force constants to given forces (18 atoms, 486 three-phonon q-points): 4.5 min on 16 vCPUs (AMD EPYC).", "Together these used 6.5 vCPU-hours."]}}